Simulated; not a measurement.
{"formula": "RbNa3SnO4", "space_group": "I4_1/a", "property": "Bader charges", "method": {"name": "r²SCAN, with Bader's analysis of the density", "program": "our DFT code", "known_error": "In our tests on over 100 crystals, our DFT code's and VASP's mean charges of an element differed by 0.01 e in the median, and by about 0.3 e at most, in perchlorates, where our DFT code's match a calculation with all the electrons."}, "notes": ["A Bader charge is not an oxidation state: in a salt it's usually smaller, and in an alloy it also counts how the atoms share the space.", "Our own script averages the atoms' charges, and gives any maximum of the density on a bond between two like atoms of a non-metal or metalloid to those atoms.", "The values leave out spin–orbit coupling.", "The remaining notes are on the crystal's structure and ground state.", "The gap in r²SCAN is typically 20 to 30% too narrow, by our tests."], "values": {"mean_charges_e": {"Rb": 0.83, "Na": 0.86, "Sn": 2.25, "O": -1.42}, "mean_basin_volumes_Å3": {"Rb": 26.5, "Na": 9.2, "Sn": 14.4, "O": 21.0}}, "structure": {"origin_choice": 2, "cell": {"a": 12.742, "c": 15.06}, "sites": [["Rb", "16f", 0.229, 0.0128, 0.4148], ["Na", "16f", 0.0034, 0.1132, 0.3199], ["Na", "16f", 0.0215, 0.0913, 0.0573], ["Na", "16f", 0.0307, 0.0895, 0.5643], ["Sn", "16f", 0.0371, 0.0743, 0.8047], ["O", "16f", 0.0396, 0.4006, 0.916], ["O", "16f", 0.0541, 0.4247, 0.6993], ["O", "16f", 0.0806, 0.4261, 0.1854], ["O", "16f", 0.0889, 0.4143, 0.451]], "relaxed_in": "r²SCAN", "starting_structure": "a measured one from the Crystallography Open Database"}, "ground_state": {"method": "r²SCAN", "program": "our DFT code", "energy_above_hull_meV_per_atom": 8, "magnetic_order": "none"}, "run_times": {"this_property": ["Our DFT code, r²SCAN single point with Bader charges (72 atoms, 32 k-points): 68 s on 16 vCPUs (Intel Xeon)."]}}